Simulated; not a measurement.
{"formula": "Mg5NpN5", "space_group": "C2/m", "property": "refractive index and optical absorption", "method": {"name": "r²SCAN by independent particles, moved to HSE06's gap, without excitons, local fields, phonons or spin–orbit coupling", "program": "dft", "known_error": "We have no test on magnets, and in our tests on 54 other crystals with direct gaps over 1.2 eV, it missed the refractive index measured below the gap by 3% on average."}, "notes": ["Spin–orbit coupling, which is left out, splits a partly filled f shell, and may change the gap and this spectrum markedly.", "The onsets share the error of HSE06's gap. We have no test on such magnets, and in our tests on four magnetic dioxides of actinides HSE06 missed the measured gap by 0.3 eV on average.", "The remaining notes are on the crystal's structure and ground state.", "A partly filled 5f shell has several states in r²SCAN, and a calculation can end in one that is up to 0.1 eV per atom above the lowest, with another gap and another ranking of the magnetic orders.", "The ground state's moments on neptunium are the spins alone, without the orbital moments that spin–orbit coupling brings. The real moments on neptunium, and their order, may be quite different, or they may vanish.", "r²SCAN puts the filled 5f levels of neptunium too high and the empty ones too low, so the real gap may be much wider than r²SCAN's.", "With spin–orbit coupling a gap in r²SCAN is usually too narrow, so it needn't be nearer the real one than the gap without.", "r²SCAN can choose the wrong magnetic order, or give one to a crystal that really has none."], "caution": "Some of these results are doubtful; see the notes after them.", "structure": {"cell": {"a": 10.067, "b": 4.451, "c": 6.254, "beta": 108.74}, "sites": [["Mg", "2a", 0, 0, 0], ["Mg", "4i", 0.312, 0, 0.1649], ["Mg", "4i", 0.3258, 0, 0.656], ["Np", "2c", 0, 0, 0.5], ["N", "2d", 0, 0.5, 0.5], ["N", "4i", 0.1535, 0, 0.3316], ["N", "4i", 0.1645, 0, 0.8252]], "relaxed_in": "r²SCAN", "starting_structure": "a calculated one from the Alexandria database"}, "values": {"refractive_index_at_long_wavelengths": 2.82, "electronic_permittivity": 7.93, "refractive_index_at_589_nm": 2.67, "refractive_index_at_589_nm_by_polarisation": {"at 23° from c": 2.44, "at 44° from a": 2.78, "at 18° from b": 2.81}, "birefringence_at_long_wavelengths": 0.225, "birefringence_at_589_nm": 0.372, "abbe_number": null, "onset_of_direct_absorption_at_1_per_μm_eV": 1.37, "onset_above_band_gap_eV": 0.19, "onset_of_direct_absorption_at_10_per_μm_eV": 1.71, "direct_absorption_at_589_nm_per_μm": 16, "efficiency_of_an_ideal_solar_cell_0.5_μm_thick_by_direct_absorption_percent": 27.7}, "ground_state": {"method": "r²SCAN", "program": "dft", "energy_above_hull_meV_per_atom": 44, "magnetic_order": "antiferromagnetic"}, "notes_on_the_results": {"notes": ["Every transition is moved up by 0.67 eV, which makes the least direct gap 1.33 eV, as in HSE06. The band gap in HSE06 is 1.18 eV, and without phonons nothing is absorbed between the two.", "The transition across r²SCAN's least direct gap is forbidden or nearly so: its Kane energy 2|p|²/m is under 0.01 eV. No transition at that point up to 3.0 eV higher has a mean Kane energy of 1 eV.", "Some polarisation reaches 1 per μm at 1.35 eV, and at 1.47 eV all of them do, a spread of 0.12 eV. The first polarisation lies at 37° from a and the last at 22° from b, 87° apart.", "Up to 8 eV, the mean ε₂, smoothed by 0.1 eV, has peaks of 4.7 at 1.9 eV, 5.4 at 3.6 eV and 9.4 at 5.3 eV.", "Light of 589 nm lies above the direct gap, so the index there is the real part of a complex one, which we haven't tested and which can change fast with the wavelength. The mean index doesn't rise from 656 nm to 486, where it is 2.98 and 2.57, so it has no Abbe number.", "Sunlight (AM1.5G) offers 41.1 mA/cm² above the band gap of 1.18 eV, of which a film 500 nm thick on a mirror, with no reflection at its front, absorbs 34.3 by direct transitions. With only the radiative loss of a perfect absorber with that gap, a film's efficiency would be 27.7%. That is as uncertain as the absorption near the edge.", "The shift exceeds the gap that it corrects, so the strength of the absorption near the edge is uncertain. Where that absorption is strong, the index is uncertain too, even at long wavelengths. In a magnet one shift for all transitions is crude, and those within an ion's own shell, which colour many such crystals, are missing. Its magnetic order, with its orbitals, has less symmetry than the given structure, and so adds to any difference between polarisations. Domains, or warmth, would average that part out. With Np, spin–orbit coupling could lower the edge by anything from almost nothing to about 1.2 eV, and no value from this spectrum is corrected for that. If p, d or f levels of Np form a band edge, spin–orbit coupling mixes them, which can brighten a weak or forbidden transition, though not one that parity forbids, and can shrink the spread between polarisations. r²SCAN misplaces the f levels of Np, so the transitions from or to them are unreliable."]}, "run_times": {"this_property": ["HSE06 single point with band energies (22 atoms, 36 k-points, bands at 9 k-points, spin-polarised): 15 min on 16 vCPUs (Intel Xeon).", "PBEsol+U single point, 2 runs (22 atoms, 12 k-points, spin-polarised): 13 to 96 s each on 4 vCPUs (Intel Xeon).", "PBEsol+U single point (22 atoms, 12 k-points, spin-polarised): 56 s on 16 vCPUs (Intel Xeon).", "PBEsol+U search for the lowest filling of the orbitals (22 atoms, 12 k-points, spin-polarised, light settings): 4.1 min on 4 vCPUs (Intel Xeon).", "HSE06 single point (22 atoms, 36 k-points, spin-polarised): 19 min on 16 vCPUs (Intel Xeon).", "r²SCAN single point with independent-particle optics, 2 runs (22 atoms, 160 k-points, spin-polarised): 2.4 min (1 k-point for the optics, 52 empty bands) and 30 min (85 empty bands, k·p interpolation between the k-points) on 16 vCPUs (Intel Xeon).", "Together these used 18 vCPU-hours."]}}